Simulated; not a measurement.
{"series": "A surface atom takes its neighbour's end group and leaves with two (the surface: Si(100)-(2×1), with one X on each dimer atom; the site: 1; the atom's end groups: X; the atom's bonds to the solid: 3; the O atoms in its back bonds: 1; the group that moves: X)", "what_changes": "the halogen X", "about": "These values are gathered from the members' own records, and the series may have further members that aren't given here. A pair of members is compared in the methods that have both. The methods disagree on it if two put it in opposite orders, each by more than any stated margin, and it's otherwise too close to tell if one is within that margin. Signs are counted likewise. A percentage is null where the mean size is within the margin. Agreement between methods doesn't show that they're right.", "quantities": [{"quantity": "the reaction energy, in eV", "methods_and_checks": [{"for": ["F"], "about": "Plane-wave PAW DFT on slabs in VASP 6.6.1, with no zero-point terms. A learned potential proposed the structures, r²SCAN+rVV10 converged them, and any other method is a single point on those. Against seven measured activation energies of eliminations from silanes, halodisilanes and germanes in the gas, r²SCAN+rVV10 with zero-point terms was off by 0.18 eV on average (8%), and missed our mark on the changes between like reactions (0.28 eV off, or about 100% of their mean size). On those molecules ωB97M-V (7%) and CCSD(T) (5%) met our marks. Taking SiF₂, SiCl₂, GeCl₂ or GeBr₂ out of a whole dimer on a perfect (100) terrace needed about twice the energy that their measured desorption temperatures imply (2.1 eV or 93% more, for an assumed prefactor of 10¹⁴ per second), which missed our mark, so a real face probably loses them by another route. These checks, and any counts of repeated searches, are from calculations in our DFT code, another code. The quickest 26 of 28 steps that were searched afresh in both codes had the same sort of outcome, though in one a search found only a part of the path. Their r²SCAN+rVV10 barriers and other energies differed by a mean 0.018 eV (under 2%), and by at most 0.05 eV but for two reaction energies (0.13 and 0.28 eV), whose searches probably found different products. The other 2 weren't compared. RPBE has no dispersion term, so can put a state that dispersion binds, as it does a large adsorbed molecule, far too high. The methods' agreement is therefore also counted without it."}, {"for": ["Cl"], "about": "Plane-wave PAW DFT on slabs in VASP 6.6.1, with no zero-point terms. A learned potential proposed the structures, r²SCAN+rVV10 converged them, and any other method is a single point on those. Against seven measured activation energies of eliminations from silanes, halodisilanes and germanes in the gas, r²SCAN+rVV10 with zero-point terms was off by 0.18 eV on average (8%), and missed our mark on the changes between like reactions (0.28 eV off, or about 100% of their mean size). On those molecules ωB97M-V (7%) and CCSD(T) (5%) met our marks. Taking SiF₂, SiCl₂, GeCl₂ or GeBr₂ out of a whole dimer on a perfect (100) terrace needed about twice the energy that their measured desorption temperatures imply (2.1 eV or 93% more, for an assumed prefactor of 10¹⁴ per second), which missed our mark, so a real face probably loses them by another route. These checks, and any counts of repeated searches, are from calculations in our DFT code, another code. The quickest 26 of 28 steps that were searched afresh in both codes had the same sort of outcome, though in one a search found only a part of the path. Their r²SCAN+rVV10 barriers and other energies differed by a mean 0.018 eV (under 2%), and by at most 0.05 eV but for two reaction energies (0.13 and 0.28 eV), whose searches probably found different products. The other 2 weren't compared. RPBE has no dispersion term, so can put a state that dispersion binds, as it does a large adsorbed molecule, far too high. The methods' agreement is therefore also counted without it. A value “on a cluster” is a hybrid's on the slab, corrected to the named method on a cluster that is cut from it, and so isn't independent of that hybrid's."}], "members": [{"member": "F", "note": "Its own record lists a doubt.", "r²SCAN+rVV10": 4.11, "HSE06-D3(BJ)": 4.18, "rev-vdW-DF2": 3.39, "RPBE": 2.96}, {"member": "Cl", "note": "Its own record lists a doubt.", "r²SCAN+rVV10": 4.57, "HSE06-D3(BJ)": 4.83, "rev-vdW-DF2": 3.91, "RPBE": 2.97, "ωB97M-V on a cluster": 4.29}], "agreement": {"margin": 0.03, "all methods but RPBE and ωB97M-V on a cluster": {"on_each_member's_sign": {"agree": 2, "disagree": 0}, "on_each_pair's_order": {"agree": 1, "disagree": 0}}, "all methods": {"on_each_member's_sign": {"agree": 2, "disagree": 0}, "on_each_pair's_order": {"agree": 0, "disagree": 0, "too_close_to_tell": 1}}, "HSE06-D3(BJ) against r²SCAN+rVV10": {"on_each_member's_sign": {"agree": 2, "disagree": 0}, "on_each_pair's_order": {"agree": 1, "disagree": 0}, "mean_difference": 0.165, "mean_absolute_difference_as_percent_of_the_mean_size": 3.8, "mean_absolute_difference_in_changes_between_members_as_percent_of_their_mean_size": 41.3}, "rev-vdW-DF2 against r²SCAN+rVV10": {"on_each_member's_sign": {"agree": 2, "disagree": 0}, "on_each_pair's_order": {"agree": 1, "disagree": 0}, "mean_difference": -0.69, "mean_absolute_difference_as_percent_of_the_mean_size": 15.9, "mean_absolute_difference_in_changes_between_members_as_percent_of_their_mean_size": 13.0}, "RPBE against r²SCAN+rVV10": {"on_each_member's_sign": {"agree": 2, "disagree": 0}, "on_each_pair's_order": {"agree": 0, "disagree": 0, "too_close_to_tell": 1}, "mean_difference": -1.38, "mean_absolute_difference_as_percent_of_the_mean_size": 31.7, "mean_absolute_difference_in_changes_between_members_as_percent_of_their_mean_size": 97.8}}}]}